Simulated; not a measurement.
{"formula": "Sr3GeO5", "space_group": "P4/ncc", "property": "point defect", "of": {"defect": "interstitial Sr"}, "method": {"name": "HSE06 supercell at one k-point, with the atoms held where r²SCAN left them after a search in PBEsol, and corrected for its size", "program": "VASP 6.6.1, with our DFT code for the band gap and the permittivities, and pydefect 0.10.1 for the correction"}, "notes": ["Charges from +2 to 0 were calculated, in a supercell of 72 atoms whose images lie 10.0 Å apart. There, at one mean-value k-point, away from Γ, VASP relaxed seven defect structures with PBEsol, and then, with r²SCAN, the best at each charge that the defect held. A relaxation stops, often at its first step in the second functional, once it is predicted to gain under 4 meV more in the first or 8 meV in the second, and that gain is counted. One that runs out of steps may have up to 50 meV left. The size correction (after Kumagai and Oba) uses a static permittivity of 11.0 to 14.0 by axis.", "Only its likeliest places were calculated, so a lower one may have been missed. Only the nearest neighbours are listed, so longer bonds may be left out.", "The remaining notes are on the crystal's structure and ground state.", "The gap in r²SCAN is typically 20 to 30% too narrow, by our tests."], "caution": "Some of these results are doubtful; see the notes after them.", "structure": {"origin_choice": 2, "cell": {"a": 7.074, "c": 11.116}, "sites": [["Sr", "4c", 0.25, 0.25, 0.0114], ["Sr", "8f", 0.0558, 0.9442, 0.25], ["Ge", "4b", 0.75, 0.25, 0], ["O", "4c", 0.25, 0.25, 0.2921], ["O", "16g", 0.0755, 0.663, 0.4023]], "relaxed_in": "r²SCAN", "starting_structure": "a calculated one from the Alexandria database"}, "values": {"host_band_gap_eV": 4.62, "stable_charges": [2, 0], "further_charges_may_be_stable": true, "transition_levels": [{"charges": "+2/0", "above_valence_band_eV": 3.21, "below_conduction_band_eV": 1.42}]}, "ground_state": {"method": "r²SCAN", "program": "our DFT code", "energy_above_hull_meV_per_atom": 6, "magnetic_order": "none"}, "notes_on_the_results": {"notes": ["VASP then ran HSE06 on three of the defect's structures and on the perfect cell, with the atoms held. Those are the states that were stable in r²SCAN or might become so, and the hybrid hasn't tested any other charge. The valence-band top is the perfect cell's highest level, moved by r²SCAN's step from its k-point to the true top, and the gap of 4.6 eV is HSE06's by our DFT code.", "As the Fermi level rises through the gap, the defect's charge goes from +2 to 0. (+2/0) lies 3.21 eV above the valence-band top and 1.42 eV below the conduction-band bottom. It takes more than one electron at once (negative U), and there the charge +1 lies 0.29 eV higher. No negative state was found to be stable in the gap.", "Counting from the valence-band top, the study from r²SCAN's energies, in the same gap, has (+2/0) at 3.18 eV.", "At a charge of +2, it has 6 O at 2.30 to 2.63 Å, 1 Ge at 2.72 Å and 1 Sr at 2.78 Å, and 2 Sr atoms have moved 0.7 to 0.9 Å away from it. At a charge of 0, it has 6 O at 2.35 to 2.70 Å, 1 Sr at 2.83 Å and 1 Ge at 2.84 Å, and 2 Sr atoms have moved 0.8 to 0.9 Å away from it.", "At a charge of 0 at least one starting structure didn't settle, or rearranged the whole cell, and is left out. No run was made at a negative charge, since the search stops where PBEsol shows no level of the defect's own for more electrons, so such a state isn't ruled out.", "HSE06 often makes so wide a gap too narrow, by a few tenths of an eV or, in the widest, by over 2 eV, so levels may lie further from one edge or both than is given, and one just inside the true gap may be missed."], "on_the_method": {"known_error": "This sort of defect wasn't checked systematically, but donors' levels deeper than 0.1 eV were 0.3 eV from measured ones on average, and anion vacancies' 0.5 eV."}}, "run_times": {"this_property": ["Our DFT code, r²SCAN single point (36 atoms, 16 k-points): 12 s on 4 vCPUs (Intel Xeon).", "Our DFT code, HSE06 single point with band energies (36 atoms, 18 k-points, bands at 1 k-point): 2.5 min on 16 vCPUs (Intel Xeon).", "Our DFT code, r²SCAN single point with band energies (36 atoms, 32 k-points, bands at 4 k-points): 21 s on 4 vCPUs (Intel Xeon).", "Our DFT code, r²SCAN DFPT Γ-point phonons, permittivity and Born charges with their ground state (36 atoms, 16 k-points, further k-points of its own for the field's response): 1.8 min on 16 vCPUs (AMD EPYC).", "pydefect, finite-size charge corrections, 9 runs: 2 to 3 s each on 4 vCPUs, summing to 21 s.", "Its runs, timed or not, include those on the perfect crystal, and the semilocal search for the defect's structures."]}}